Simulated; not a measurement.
{"formula": "C17H16O2S", "space_group": "P-1", "property": "Bader charges", "method": {"name": "r²SCAN+rVV10, with Bader's analysis of the density", "program": "our DFT code", "known_error": "In our tests on over 100 crystals, our DFT code's and VASP's mean charges of an element differed by 0.01 e in the median, and by about 0.3 e at most, in perchlorates, where our DFT code's match a calculation with all the electrons."}, "notes": ["Sites are numbered by element in the order of the structure's list, and are given only where an element's atoms differ by 0.05 e or more.", "A Bader charge is not an oxidation state: in a salt it's usually smaller, and in an alloy it also counts how the atoms share the space.", "Our own script averages the atoms' charges, and gives any maximum of the density on a bond between two like atoms of a non-metal or metalloid to those atoms.", "The remaining notes are on the crystal's structure and ground state.", "In a crystal of molecules, the gap in r²SCAN+rVV10 was typically 35 to 45% narrower than by G₀W₀ in our tests."], "values": {"mean_charges_e": {"C": -0.04, "H": 0.05, "O": -1.38, "S": 2.64}, "charges_of_unlike_sites_e": {"C1": -0.02, "C2": -0.22, "C3": -0.02, "C4": -0.02, "C5": -0.03, "C6": -0.02, "C7": 0.0, "C8": -0.03, "C9": -0.24, "C10": -0.02, "C11": -0.03, "C12": -0.02, "C13": -0.03, "C14": 0.06, "C15": -0.03, "C16": -0.05, "C17": -0.03, "H1": 0.07, "H2": 0.02, "H3": 0.08, "H4": 0.03, "H5": 0.09, "H6": 0.05, "H7": 0.06, "H8": 0.04, "H9": 0.01, "H10": 0.04, "H11": 0.05, "H12": 0.04, "H13": 0.08, "H14": 0.07, "H15": 0.07, "H16": 0.06}, "mean_basin_volumes_Å3": {"C": 10.7, "H": 6.5, "O": 18.2, "S": 6.9}}, "structure": {"cell": {"a": 7.583, "b": 8.841, "c": 10.833, "alpha": 107.89, "beta": 104.08, "gamma": 95.67}, "sites": [["C", "2i", 0.0189, 0.0307, 0.3544], ["C", "2i", 0.0051, 0.8232, 0.6644], ["C", "2i", 0.1259, 0.3972, 0.6897], ["C", "2i", 0.1454, 0.2963, 0.3596], ["C", "2i", 0.1975, 0.0048, 0.3996], ["C", "2i", 0.2126, 0.9323, 0.0246], ["C", "2i", 0.2079, 0.5402, 0.8141], ["C", "2i", 0.2385, 0.3882, 0.9844], ["C", "2i", 0.2522, 0.6995, 0.8307], ["C", "2i", 0.2543, 0.5259, 0.9481], ["C", "2i", 0.296, 0.4073, 0.121], ["C", "2i", 0.3228, 0.2681, 0.4025], ["C", "2i", 0.3269, 0.6799, 0.0463], ["C", "2i", 0.3279, 0.8047, 0.9784], ["C", "2i", 0.3489, 0.123, 0.4229], ["C", "2i", 0.3673, 0.5608, 0.219], ["C", "2i", 0.3841, 0.6987, 0.1826], ["H", "2i", 0.0876, 0.4281, 0.5986], ["H", "2i", 0.0704, 0.8739, 1.0062], ["H", "2i", 0.1012, 0.0594, 0.6646], ["H", "2i", 0.0032, 0.3315, 0.6998], ["H", "2i", 0.1249, 0.4101, 0.3458], ["H", "2i", 0.1844, 0.2689, 0.908], ["H", "2i", 0.2175, 0.8919, 0.416], ["H", "2i", 0.2246, 0.3151, 0.6783], ["H", "2i", 0.2106, 1.0166, 0.9689], ["H", "2i", 0.2716, 1.0005, 0.1325], ["H", "2i", 0.2871, 0.3021, 0.1521], ["H", "2i", 0.4129, 0.5731, 0.3253], ["H", "2i", 0.4424, 0.3577, 0.4189], ["H", "2i", 0.4431, 0.8174, 0.2585], ["H", "2i", 0.4704, 0.8662, 0.9992], ["H", "2i", 0.4886, 0.1022, 0.4543], ["O", "2i", 0.2472, 0.6638, 0.5813], ["O", "2i", 0.3594, 0.937, 0.7584], ["S", "2i", 0.2328, 0.7827, 0.7035]], "relaxed_in": "r²SCAN+rVV10", "starting_structure": "a measured one from the Crystallography Open Database"}, "ground_state": {"method": "r²SCAN+rVV10", "program": "our DFT code", "energy_above_hull_meV_per_atom": 178, "magnetic_order": "none"}, "notes_on_the_results": {"notes": ["The remaining notes are on the crystal's structure and ground state.", "Its volume ends 8% smaller than in the measured structure from which it began. The calculation leaves out thermal and zero-point expansion."]}, "run_times": {"this_property": ["Our DFT code, r²SCAN+rVV10 single point with Bader charges (72 atoms, 80 k-points): 46 s on 16 vCPUs (AMD EPYC)."]}}